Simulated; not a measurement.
{"formula": "Ce2PdPtP2", "space_group": "P-6m2", "property": "band gap", "method": {"name": "HSE06, without phonons or spin–orbit coupling", "program": "dft", "known_error": "In our tests HSE06 closed several narrow gaps, of up to 0.3 eV, and an optical one of 0.75 eV. A zero can also be false where the real crystal has a lower symmetry."}, "notes": ["The remaining notes are on the crystal's structure and ground state.", "r²SCAN leaves the 4f electron of trivalent Ce at the Fermi level, which can make an insulator a metal. A partly filled 4f shell has several states in r²SCAN, and a calculation can end in one that is up to 0.1 eV per atom above the lowest.", "r²SCAN can give a metal moments that are too large, or that the real one lacks, and can choose the wrong order."], "caution": "Some of these results are doubtful; see the notes after them.", "values": {"band_gap_eV": 0.0}, "structure": {"cell": {"a": 4.217, "c": 7.968}, "sites": [["Ce", "2g", 0, 0, 0.2496], ["Pd", "1c", "1/3", "2/3", 0], ["Pt", "1f", "2/3", "1/3", 0.5], ["P", "1d", "1/3", "2/3", 0.5], ["P", "1e", "2/3", "1/3", 0]], "relaxed_in": "r²SCAN", "starting_structure": "a calculated one from the Open Quantum Materials Database"}, "ground_state": {"method": "r²SCAN", "program": "dft", "energy_above_hull_meV_per_atom": 1, "band_gap_eV": 0.0, "band_gap_with_spin_orbit_eV": 0.0, "magnetic_order": "ferromagnetic", "kind_of_order_is_decided_in_this_method": false}, "notes_on_the_results": {"notes": ["Neither spin has a gap at the Fermi level in HSE06.", "HSE06's state is the lower of two that were found with the d or f orbitals filled differently, by 2 meV per atom.", "The remaining notes are on the crystal's structure and ground state.", "The magnetic order is undecided, since the lowest states are too close to rank with confidence."]}, "run_times": {"this_property": ["HSE06 single point with band energies, 2 runs (6 atoms, 196 k-points, bands at 6 k-points, spin-polarised): 4.7 to 11 min each on 16 vCPUs (Intel Xeon).", "PBEsol+U single point, 2 runs (6 atoms, 32 k-points, spin-polarised): 18 to 22 s each on 4 vCPUs (Intel Xeon).", "PBEsol+U search for the lowest filling of the orbitals (6 atoms, 32 k-points, spin-polarised, light settings): 20 s on 4 vCPUs (Intel Xeon).", "Together these used 4.3 vCPU-hours."]}}